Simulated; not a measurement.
{"formula": "CaZn2BiSb", "space_group": "P3m1", "property": "optical response and colour of a metal", "method": {"name": "r²SCAN+rVV10", "program": "dft", "known_error": "In our tests on 21 metals, its reflectance near 633 nm missed the measured one by 4 percentage points in the median, but by 19 to 28 in copper, TiN and AuAl₂, and in an earlier test by 38 in VN."}, "notes": ["The spectrum is that of independent particles, without local fields or spin–orbit coupling. The free electrons' damping isn't calculated, but taken as 0.1 eV. The transitions between bands are smeared by 0.1 eV, and their lifetimes, which would smooth peaks and dips, are left out.", "A reflectance is a flat surface's at normal incidence, and the colour is that of its mirror reflection in daylight. They and ε are means over polarisations. The film is free-standing and has that mean ε, and the sunlight is AM1.5G. The sphere is far smaller than the wavelength, and a value for a range is a mean over photon energy."], "caution": "Some of these results are doubtful; see the notes after them.", "structure": {"cell": {"a": 4.481, "c": 7.468}, "sites": [["Ca", "1a", 0, 0, 0], ["Zn", "1b", "1/3", "2/3", 0.3602], ["Zn", "1c", "2/3", "1/3", 0.62], ["Bi", "1b", "1/3", "2/3", 0.7413], ["Sb", "1c", "2/3", "1/3", 0.2523]], "relaxed_in": "r²SCAN+rVV10", "starting_structure": "a calculated one from the Open Quantum Materials Database"}, "values": {"unscreened_plasma_energy_of_free_electrons_eV": null, "polarisation_of_plasmon_and_onset": "none, as they are those of the mean ε", "lowest_plasmon_eV": null, "interband_onset_eV": null, "reflectance_percent": {"450 nm": 51, "550 nm": 46, "633 nm": 44, "650 nm": 44}, "permittivity_at_633_nm": {"ε1": 21, "ε2": 9.5}, "interband_ε2": {"0.5 eV": 3.4, "0.75 eV": 2.1, "1 eV": 1.4, "1.25 eV": 2.0, "1.5 eV": 3.9, "2 eV": 9.8, "3 eV": 30, "5 eV": 8.7}, "colour_CIELAB": {"L*": 74, "a*": -1, "b*": -5, "C*": 5}, "sunlight_absorbed_by_an_opaque_piece_percent": 57, "daylight_through_a_10_nm_film_percent": 25, "width_of_hyperbolic_range_eV": 0.0, "absorption_of_a_small_sphere_in_water_um2_per_um3": {"400 to 700 nm": 5.2, "700 to 1350 nm": 0.91}, "mean_interband_ε2_from_800_to_2500_nm": 2.3}, "ground_state": {"method": "r²SCAN+rVV10", "program": "dft", "energy_above_hull_meV_per_atom": 42, "magnetic_order": "none"}, "notes_on_the_results": {"notes": ["In this method it is a semimetal, whose few free carriers depend on how the Fermi level is smeared. Their plasma energy comes out about 0.7 eV (0.9 across c and 0.4 along c), which is too rough to count as a value, and the plasmon gets none either.", "Up to 8 eV, the mean ε₂ of the transitions between bands has a local peak of 30 at 3.1 eV. It is already over 1 at 0.3 eV, the lowest energy that is looked at, so no onset is given.", "The absorption of a small sphere of it in water has no strong, clear peak between 0.5 and 5 eV, but rises to 62 μm² per μm³ by 5 eV. The sphere's plasmon needs ε₁ near −3.5 and a small ε₂.", "From 3.24 eV to 3.34 eV, ε₁ is negative for one polarisation and positive for another. But to count as hyperbolic it has to be larger in size than ε₂ in both, and no such range is 0.05 eV wide. Within that stretch it comes nearest at 3.30 eV, where ε is −1.3 + 27i across c and 1.2 + 25i along c."]}, "run_times": {"this_property": ["r²SCAN+rVV10 single point with independent-particle optics (5 atoms, 576 k-points, 75 bands, k·p interpolation between the k-points): 53 s on 4 vCPUs (AMD EPYC)."]}}